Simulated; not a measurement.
{"property": "migration barrier of a dopant or an impurity", "host": "AlN", "host_structure": "wurtzite", "guest": "Ge", "defect": "interstitial Ge", "charge": 4, "unpaired_electrons": 0, "choice_of_charge": "A rough first look in r²SCAN tried the charges +4, +2 and 0. This one was taken as the lowest of those over part of the gap. It needn't be the stable one at a given Fermi level.", "definition": "The highest point of the lowest path that was found on which the guest can travel without end in at least one direction, counted from the defect's lowest form (a form is a relaxed local minimum), at a fixed charge and spin. As for diffusion in equilibrium, the path needn't pass through that form, though a guest that starts there has to get out of it first. The guest may take a host atom's site while that atom stays beside it (within 3.3 Å for the lowest form, unless the path has a lower one, and about 4.7 Å on the way, or 0.3 Å more in the larger cell). It leaves out the energy to form the defect, and any trapping at others.", "method": "Plane-wave PAW DFT in our DFT code, on the host's r²SCAN lattice, with the supercell fixed and all atoms free. Forms were relaxed from many starts and joined by climbing-image elastic bands, in r²SCAN at 420 eV, in 96 sites with one mean-value k-point. The search then went on from its low forms and hops in 300 sites with the Γ point. In all it took 159 relaxations and 134 bands in r²SCAN. r²SCAN's barrier is from single points on the deciding structures, at 520 eV with one mean-value k-point. HSE06's adds to each of those the change from r²SCAN to HSE06 in the 96-site cell, where both relaxed the forms and the bands. HSE06 had no search of its own. The barrier has no spin polarisation. Single points at 420 eV, with the searches' k-points, then tested the lowest form and the highest saddle against r²SCAN's triplet and, if that lay under 2.5 eV above, against a start with opposite spins. Warnings about magnetism can come from those. A charged cell has a uniform background, and no correction, which would nearly cancel in a barrier. There is no zero-point, thermal, spin–orbit or added dispersion term.", "known_errors": "Against measured barriers of interstitials, r²SCAN missed 13 in covalent semiconductors, mostly silicon, by 0.11 eV on average (at worst 0.75 too low); 5 of H, Li and He in TiO₂, SnO₂ and In₂O₃ by 0.42 eV on average (at worst 1.15 too low); and 10 loosely measured ones, most in nitrides, by 0.43 eV on average (at worst 1.15 too low). HSE06 did about as well. None was of a halogen or in HfO₂, ZrO₂ or Al₂O₃, and a measured barrier can include trapping or be along a harder direction. The search can miss a lower form or path. A second one, with other random starts and twice the effort, moved 3 of 97 barriers by over 0.1 eV. VASP, on the same structures, came within 0.02 eV of 18 r²SCAN barriers of closed-shell defects in hosts with a gap, on average, and 0.11 at worst.", "doubts": ["Some of these results are doubtful; see the notes after them."], "migration_barrier_eV": {"r2SCAN": 2.42, "HSE06": 2.49}, "r2SCAN_barrier_is_for_travel": "within the (0 0 1) plane", "directions": {"about": "These are r²SCAN's as relaxed, and those by extent count from form A. Directions and planes are in the conventional cell, and stand for their equivalents, which together may span more dimensions than one path does. All but the lowest had a lighter search, and so are upper bounds.", "r2SCAN_barriers_by_extent_of_travel_eV": {"within the (0 0 1) plane": 2.42, "in all three dimensions": 2.76}, "if_it_never_rests_on_a_host_site": {"r2SCAN_barrier_eV": 1.86, "from_a_form_whose_r2SCAN_energy_is_eV": 0.9, "which_is": "Ge 0.8 Å from a site of Al, with a displaced Al atom 2.5 Å from it. Nearest to the guest are 4 N at 1.78 to 2.02 Å."}}, "path": {"about": "Structures and energies here are r²SCAN's as relaxed, before the final single points, and energies count from form A. A letter stands for all of a form's copies by symmetry, and a hop may be taken either way. Up to five of the lowest forms are listed, with those on the path. Other atoms than those named may lie well off their sites.", "forms": {"A": {"r2SCAN_energy_eV": 0.0, "is": "Ge on a site of Al, with a displaced Al atom 2.5 Å from it. Nearest to the guest are 4 N at 1.83 to 1.95 Å."}, "B": {"r2SCAN_energy_eV": 0.02, "is": "Ge on a site of Al, with a displaced Al atom 2.8 Å from it. Nearest to the guest are 4 N at 1.84 to 1.92 Å."}, "C": {"r2SCAN_energy_eV": 0.14, "is": "Ge on a site of Al, with a displaced Al atom 2.5 Å from it. Nearest to the guest are 4 N at 1.83 to 1.90 Å."}, "D": {"r2SCAN_energy_eV": 0.51, "is": "Ge on a site of Al, with a displaced Al atom 2.5 Å from it. Nearest to the guest are 4 N at 1.79 to 1.94 Å."}, "E": {"r2SCAN_energy_eV": 0.73, "is": "Ge on a site of Al, with a displaced Al atom 2.4 Å from it. Nearest to the guest are 4 N at 1.77 to 2.00 Å."}, "F": {"r2SCAN_energy_eV": 1.68, "is": "Ge between the sites. Nearest to the guest are 1 N at 1.81 Å and 4 N at 2.03 to 2.12 Å."}, "G": {"r2SCAN_energy_eV": 1.7, "is": "Ge between the sites. Nearest to the guest are 4 N at 1.86 to 2.09 Å."}}, "hops": [{"hop": 1, "between": ["A", "C"], "largest_moves": "Al by 0.6 Å", "r2SCAN_energies_along_it_eV": [0.0, 0.04, 0.12, 0.15, 0.14]}, {"hop": 2, "between": ["F", "A"], "largest_moves": "Al by 1.8 Å and Ge by 1.6 Å", "r2SCAN_energies_along_it_eV": [1.68, 1.81, 2.03, 2.42, 1.81, 0.5, 0.0], "is_the_highest": true}, {"hop": 3, "between": ["F", "G"], "largest_moves": "Al by 0.8 Å", "r2SCAN_energies_along_it_eV": [1.68, 1.85, 1.8, 1.75, 1.7]}], "a_sequence_of_hops_that_repeats": [1, 1, 2, 3, 3, 2], "at_the_highest_saddle": "Nearest to the guest are 3 N at 1.76 to 1.89 Å."}, "r2SCAN_as_relaxed_by_sites_in_the_supercell_eV": {"96": 2.32, "300": 2.42, "96, for the larger cell's form and saddle": 2.39}, "structures": {"about": "The cells are the host's r²SCAN ones. The atoms are those within 4.5 Å of the guest, in Å from it, as r²SCAN relaxed them. The saddle needn't lie beside the lowest form.", "space_group": "P6_3mc (186)", "conventional_cell_ang": [[3.107, 0.0, 0.0], [-1.553, 2.69, 0.0], [0.0, 0.0, 4.978]], "supercell_ang": [[0.0, 0.0, 14.935], [15.533, 0.0, 0.0], [-7.767, 13.452, 0.0]], "lowest_form": ["Ge 0.00 0.00 0.00", "N 0.02 0.09 1.82", "N 0.01 -1.68 -0.73", "N -1.46 1.04 -0.62", "N 1.42 1.03 -0.84", "Al -0.25 1.80 -1.80", "Al 0.01 -1.75 2.41", "Al -1.58 1.01 2.41", "Al -1.58 -2.62 -0.14", "Al 1.60 1.02 2.41", "Al 1.60 -2.62 -0.14", "Al -3.11 0.10 -0.16", "Al 0.00 -1.68 -2.66", "Al 3.15 0.09 -0.16", "N 0.01 0.21 -3.21", "Al 1.61 2.85 -0.10", "Al -1.64 2.87 0.02", "Al 1.75 0.94 -2.85", "N -1.54 -2.58 1.75", "N 1.56 -2.58 1.75", "N 3.09 0.12 1.72", "N -3.08 0.11 1.74", "N -3.08 -1.67 -0.76", "N 3.10 -1.68 -0.76", "N 1.55 2.79 1.76", "N -0.02 3.56 -0.86", "N -1.55 2.81 1.84", "Al -1.69 0.92 -3.57", "Al -3.10 -1.69 2.35", "Al 3.12 -1.69 2.34", "N 1.55 -2.56 -3.23", "N -1.54 -2.56 -3.24", "Al 0.02 3.71 2.40", "Al -3.12 -1.71 -2.66", "N -1.44 2.75 -3.20", "Al 3.15 -1.73 -2.66"], "highest_saddle": ["Ge 0.00 0.00 0.00", "N 0.65 0.53 1.55", "N 0.63 -1.19 -1.24", "N -0.85 1.37 -0.99", "Al 0.64 1.29 -1.97", "N -0.82 -1.98 1.19", "Al -0.98 -2.25 -0.72", "Al 0.75 -1.33 2.08", "Al -2.57 0.56 -0.64", "Al -0.95 1.56 2.03", "N -2.40 0.59 1.27", "N -2.44 -1.21 -1.25", "N 2.31 1.56 -1.42", "Al 2.27 -2.12 -0.62", "N 2.23 -2.10 1.27", "Al -2.45 -1.20 1.89", "Al 2.28 1.51 1.90", "Al -0.89 3.31 -0.54", "Al 0.68 -1.25 -3.21", "N -0.87 3.28 1.32", "N 0.71 0.66 -3.69", "Al 3.79 0.59 -0.68", "N 3.76 0.59 1.22", "Al 2.28 3.31 -0.65", "N 2.23 3.26 1.24", "N 0.69 -1.23 3.89", "N 3.77 -1.20 -1.25", "Al -2.45 -1.22 -3.17", "N -0.88 1.49 3.87", "N -0.88 -3.96 -1.27", "N 0.67 4.08 -1.27", "N -0.88 -2.10 -3.72", "Al -0.98 1.51 -4.02", "Al 3.81 -1.20 1.85", "Al -0.86 -3.92 1.83", "N -4.00 1.49 -1.26"]}, "notes_on_the_results": {"doubts": ["In r²SCAN a form with the displaced host atom further from the guest, or the host further rearranged, lies up to 0.5 eV below the lowest compact form. It isn't the zero here, so the barrier may be too low by that much, or the defect may break up before it travels."]}, "warnings_in_any_run_including_those_set_aside": {"cutoff_below_recommended": "The cutoff of 420 eV is below the recommended 500 eV.", "neb_end_point": "The last end point is at least 0.680 eV higher than another geometry on the same side of the energy maximum, so the barrier from this end point is underestimated.", "barrier_in_doubt": "The path is highest at an end point, so it has no barrier, to the accuracy of force_tolerance.", "lost_moment": "An atom or the cell lost its initial magnetic moment."}, "run_times": ["a first look at one charge, with several r²SCAN relaxations side by side, in our DFT code (97 atoms): 106 s on 16 vCPUs (AMD EPYC).", "a stretch of the search, which is many r²SCAN relaxations and elastic bands, in our DFT code, 2 runs (97 to 301 atoms): 4,879 to 5,850 s each on 16 vCPUs (AMD EPYC).", "r²SCAN single point, in our DFT code, 2 runs (97 atoms): 12 to 14 s each on 16 vCPUs (AMD EPYC).", "r²SCAN single point, at the higher cutoff and on the finer mesh, in our DFT code, 5 runs (301 atoms): 41 to 56 s each on 16 vCPUs (AMD EPYC).", "relaxations in r²SCAN and then in HSE06, in our DFT code, 3 runs (97 atoms): 49 to 52 s each on 16 vCPUs (AMD EPYC).", "elastic bands in r²SCAN and then in HSE06, with their ends' relaxations, in our DFT code, 2 runs (97 atoms): 192 to 320 s each on 16 vCPUs (AMD EPYC).", "HSE06 single point, in our DFT code (97 atoms): 32 s on 16 vCPUs (AMD EPYC).", "r²SCAN single points that test a closed shell against spin-polarised states, in our DFT code, 3 runs (97 to 301 atoms): 37 to 117 s each on 16 vCPUs (AMD EPYC)."]}